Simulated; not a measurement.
{"formula": "Y2Cu5Ga3", "space_group": "Ibam", "property": "optical response and colour of a metal", "method": {"name": "r²SCAN", "program": "dft", "known_error": "In our tests on 21 metals, its reflectance near 633 nm missed the measured one by 4 percentage points in the median, but by 19 to 28 in copper, TiN and AuAl₂, and in an earlier test by 38 in VN."}, "notes": ["The spectrum is that of independent particles, without local fields or spin–orbit coupling. The free electrons' damping isn't calculated, but taken as 0.1 eV. The transitions between bands are smeared by 0.1 eV, and their lifetimes, which would smooth peaks and dips, are left out.", "A reflectance is a flat surface's at normal incidence, and the colour is that of its mirror reflection in daylight. They and ε are means over polarisations. The film is free-standing and has that mean ε, and the sunlight is AM1.5G. The sphere is far smaller than the wavelength, and a value for a range is a mean over photon energy. The dip is the lowest clear local minimum from 390 to 750 nm, and its place is only rough.", "r²SCAN puts the filled d bands of Cu too high, so any transitions from them begin too low, in a true metal by some tenths of an eV.", "The lowest plasmon is taken as the first energy at which ε₁ rises through zero with an ε₂ under 2, or under 5 if that zero is sharp. The strongest peak of energy loss can lie far higher. Over 8 eV ε₁ often grazes zero, so the plasmon can be many eV wide, and another zero could have counted. Its energy hasn't been tested against measurement."], "structure": {"cell": {"a": 10.027, "b": 11.451, "c": 5.767}, "sites": [["Y", "8j", 0.2409, 0.1251, 0], ["Cu", "4a", 0, 0, 0.25], ["Cu", "8g", 0, 0.2625, 0.25], ["Cu", "8j", 0.1412, 0.3798, 0], ["Ga", "4b", 0.5, 0, 0.25], ["Ga", "8j", 0.1229, 0.8684, 0]], "relaxed_in": "r²SCAN", "starting_structure": "a calculated one from the Alexandria database"}, "values": {"unscreened_plasma_energy_of_free_electrons_eV": 4.43, "least_unscreened_plasma_energy_over_polarisations_eV": 4.18, "polarisation_of_plasmon_and_onset": "along c", "lowest_plasmon_eV": 13.58, "interband_onset_eV": null, "reflectance_percent": {"450 nm": 39, "550 nm": 64, "633 nm": 76, "650 nm": 77}, "permittivity_at_633_nm": {"ε1": -12, "ε2": 7.4}, "dip_in_reflectance": {"wavelength_nm": 400, "reflectance_percent": 34}, "interband_ε2": {"0.5 eV": 136, "0.75 eV": 57, "1 eV": 31, "1.25 eV": 21, "1.5 eV": 15, "2 eV": 6.9, "3 eV": 6.7, "5 eV": 7.7}, "plasmonic_quality_−ε1/ε2_at_633_nm": 1.6, "colour_CIELAB": {"L*": 84, "a*": 2, "b*": 25, "C*": 25}, "sunlight_absorbed_by_an_opaque_piece_percent": 28, "daylight_through_a_10_nm_film_percent": 49, "width_of_hyperbolic_range_eV": 0.0, "absorption_of_a_small_sphere_in_water_um2_per_um3": {"400 to 700 nm": 32, "700 to 1350 nm": 3.1}, "mean_interband_ε2_from_800_to_2500_nm": 43}, "ground_state": {"method": "r²SCAN", "program": "dft", "energy_above_hull_meV_per_atom": 46, "magnetic_order": "none"}, "notes_on_the_results": {"notes": ["The free electrons' plasma energy is 4.43 eV (4.2 along a, 4.2 along b and 4.9 along c). The plasmon is given for light polarised along c, where the crystal conducts best. That polarisation's ε₁ first rises through zero at 3.06 eV, but with an ε₂ of 6.6 that is too damped to count as a plasmon. The lowest zero that is sharp, or has little loss, is the plasmon at 13.58 eV.", "Up to 8 eV, the mean ε₂ of the transitions between bands has a local peak of 10 at 4.1 eV. For light polarised along c, the ε₂ of the transitions between bands is already over 1 at 0.3 eV, the lowest energy that is looked at, so no onset is given. A clear window, in which it stays under 1 just above the plasmon, is looked for only where the plasmon lies under 5 eV.", "At 633 nm, depending on the polarisation, it reflects 78% along a, 74% along b and 76% along c, a contrast of 4 points.", "Between 0.5 and 5 eV, a small sphere of it in water absorbs with its most prominent peak at 2.44 eV, where its cross-section for each volume is 48 μm² per μm³ and ε is −2.9 + 4.1i for the polarisation that absorbs most. By 5 eV that cross-section has risen further, to 67. The sphere's plasmon needs ε₁ near −3.5 and a small ε₂.", "From 2.66 eV to 3.07 eV, ε₁ is negative for one polarisation and positive for another. But to count as hyperbolic it has to be larger in size than ε₂ in both, and no such range is 0.05 eV wide. Within that stretch it comes nearest at 2.85 eV, where ε is 1.7 + 6.4i along a, −1.7 + 6.4i along b and −1.2 + 6.4i along c."]}, "run_times": {"this_property": ["r²SCAN single point with independent-particle optics (20 atoms, 256 k-points, 128-point k-mesh for the optics, 278 bands, k·p interpolation between the k-points): 1.9 min on 16 vCPUs (Intel Xeon)."]}}